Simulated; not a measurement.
{"what": "Modifying a surface, as before an etch: added HCl, on bare anatase TiO₂(101)", "coverage": "1 HCl molecule in the cell, which is 0.9 per nm², or 1/6 for each (1×1) cell of the unreconstructed face", "series": "The coverage changes, through 1, 2, 3, 4, 6 and 9 in the cell.", "method": "Plane-wave PAW DFT in our DFT code, with a smooth cutoff centred on 570 eV, a Γ-centred 2×2 mesh, a dipole correction, and Gaussian smearing of 0.02 eV, extrapolated to zero. Slabs and gases were relaxed in r²SCAN+rVV10. RPBE, rev-vdW-DF2 and HSE06 are single points on the r²SCAN+rVV10 structures and lattice, and of those only rev-vdW-DF2 has dispersion. The cell keeps the untreated lattice, so a modified layer can be strained. Energies have no zero-point, thermal or spin–orbit terms, and none is a barrier. Each slab's energy had a search for lower electronic states, spin-polarised ones included (a lighter one in HSE06). Each gas is the lowest of a few shapes, in each functional's own lowest spin, which needn't be the measured ground state.", "starting_surface": "Ti₄₈O₉₆, over 116.0 Å². The slab was cut from the bulk crystal, with 4 corrugated layers, of which the lowest is held. Its back is bare and relaxed.", "search": "Basin hopping with short anneals, on the learned potentials PET-MAD-XS and PET-MAD-S (1.6), which have no spin, tried 5,279 structures, with the added atoms on the surface, in its bonds and beneath it. The lowest structures with other added elements were also tried here, first on a learned potential. The surface's own atoms could move, but none was added or lost. A structure didn't count if a molecule had come off (but for a hydride that hydrogen bonds hold), if two like added atoms had bonded, if one lay among the held atoms, or if it stood over 6 Å above the starting top. DFT calculated 16 of them and relaxed 7, with PET-MAD-S choosing the optimiser's steps. The lowest in this cell needn't be the real surface's form, nor one that it can reach.", "known_errors": "This surface's values haven't been checked against measurements. On elemental metals, r²SCAN+rVV10 overbound 14 measured adatoms by a mean 12% of their bonds (0.41 eV), and RPBE erred by 5%. Against nine measured enthalpies of reactions among main-group gases, the bare electronic energies were off by a mean 2% (0.16 eV) in r²SCAN+rVV10, 8% in RPBE, 5% in rev-vdW-DF2 and 2% in HSE06. Against four of tungsten's fluorides, which also lack spin–orbit coupling, r²SCAN+rVV10 overbound by a mean 7% (0.9 eV). Removal energies haven't been checked against measurements, and aren't etch rates. They can jump by several eV between coverages, with how well the hole heals. Of about 1,600 whose remaining atoms another calculation also reached, a fifth were over 10% lower with the rest in its lowest known form. RPBE's removal energies can be far below the others'. In one test each on Si, TiN and HfO₂, relaxing the slabs in RPBE at its own volume raised them by 1, 5 and 19% (up to 0.65 eV), which closed under a fifth of that difference. A second search, twice as hard and from another seed, ended over 0.05 eV a cell above or below the first in 3 of 78 plain overlayers, and in 33 of 76 rebuilt layers. Those 33 differed by a median 3% of the mean reaction energy (0.04 eV), and four by over 10%. On the same structures and one k-point, VASP differed from our DFT code by a mean 0.7% in both 173 reaction energies (0.01 eV) and 100 removal energies (0.03 eV).", "lowest_structure_in_r²SCAN+rVV10": "The added atoms lie on the surface, and break none of its back bonds. Still whole: 0 of the 1 HCl.", "reaction_energies_eV (negative is downhill)": [{"reaction": "HCl(g) → HCl(surface, split or whole)", "mean_from_the_starting_surface": {"r²SCAN+rVV10": -1.08, "RPBE": -0.42, "rev-vdW-DF2": -0.9, "HSE06": -0.79}, "methods_on_its_sign": "they agree"}], "the_modified_layer": {"about": "All in r²SCAN+rVV10, as means over each group. For the surface's own atoms, two numbers are the values before and after the modification. Bonds are judged by distance. A back bond joins two of the starting surface's atoms, other than H and terminal groups, and counts as broken once it's 25% longer or another atom has gone into it. ICOHP (more negative for a stronger covalent bond, and not a bond energy) and the bond order ICOBI come from our DFT code's own, still provisional projection, and compare only between bonds of the same elements. Bader's charges are left out where their basins are in doubt. Löwdin's depend on the projection, and show only trends.", "added_atoms": [{"atoms": "1 Cl, bonded to 1 Ti", "height_over_those_Å": 2.05, "Bader_charge_e": -0.61, "Löwdin_charge_e": -0.38, "Cl–Ti": {"length_Å": 2.304, "ICOHP_eV": -4.01, "ICOBI": 0.81}}, {"atoms": "1 H, bonded to 1 O", "height_over_those_Å": 0.7, "Bader_charge_e": 0.63, "Löwdin_charge_e": 0.42, "H–O": {"length_Å": 0.974, "ICOHP_eV": -9.19, "ICOBI": 0.75}}], "lowest_and_highest_added_atom_over_the_starting_top_Å": [0.74, 1.56], "mean_distance_to_the_nearest_like_added_atom_Å": {"Cl": 10.25, "H": 10.25}, "the_surface's_atoms": [{"atoms": "1 O, bonded to 1 H of the added atoms", "rise_Å": 0.04, "Bader_charge_e": [-1.04, -1.24], "change_of_Löwdin_charge_e": -0.13, "back_bonds_an_atom": {"before": 2.0, "kept": 2.0}, "kept_back_bonds": {"to": "Ti", "length_Å": [1.829, 2.012], "ICOHP_eV": [-5.92, -3.64], "ICOBI": [0.99, 0.532]}}, {"atoms": "1 Ti, bonded to 1 Cl of the added atoms", "rise_Å": 0.38, "Bader_charge_e": [2.29, 2.31], "change_of_Löwdin_charge_e": -0.05, "back_bonds_an_atom": {"before": 5.0, "kept": 5.0}, "kept_back_bonds": {"to": "O", "length_Å": [1.912, 1.987], "ICOHP_eV": [-4.78, -3.95], "ICOBI": [0.746, 0.598]}}], "broken_back_bonds_in_the_cell": 0}, "levels_eV": {"about": "The edges are the highest filled and lowest empty levels on the mesh, from the vacuum over the top face. The whole slab's are often states of its untreated back. They are a thin slab's, which may be surface states, and aren't the bulk's ionisation energy or electron affinity.", "edges": {"r²SCAN+rVV10": {"before": {"whole_slab": [-7.74, -5.0]}, "after": {"whole_slab": [-7.84, -5.27]}}, "HSE06": {"before": {"whole_slab": [-8.47, -4.59]}, "after": {"whole_slab": [-8.44, -4.88]}}}, "rise_of_the_vacuum_level_over_the_held_atoms'_potential": {"r²SCAN+rVV10": 0.28, "RPBE": 0.29, "rev-vdW-DF2": 0.25, "HSE06": 0.31}}, "other_structures": {"others_that_r²SCAN+rVV10_relaxed_to_within_0.01_to_0.2_eV_a_cell": 1, "some_with_other_sites_or_bonds (which needn't be the next lowest)": [{"r²SCAN+rVV10_energy_above_this_one_eV_a_cell": 0.39, "added_atoms": "1 Cl bonded to 1 Ti; 1 H bonded to 1 O. Broken bonds of the surface's own: 1."}]}, "structure": {"about": "Relaxed in r²SCAN+rVV10, in Cartesian Å, and without its 102 deepest atoms.", "cell": [[11.325, 0.0, 0.0], [0.0, 10.247, 0.0], [0.0, 0.0, 32.0]], "added": ["Cl 3.64 5.08 16.36", "H 2.55 3.04 15.54"], "others": ["O 3.78 7.82 14.89", "O 1.98 2.69 14.84", "O 7.56 7.76 14.81", "O 9.44 2.63 14.80", "O 0.02 7.76 14.80", "O 5.65 2.66 14.77", "Ti 3.80 6.11 14.31", "O 9.44 5.64 14.17", "O 0.02 0.55 14.15", "O 3.77 0.56 14.14", "O 7.55 0.54 14.14", "O 5.69 5.67 14.11", "O 1.86 5.69 14.01", "Ti 9.44 1.04 13.93", "Ti 7.56 6.16 13.93", "Ti 11.30 6.16 13.92", "Ti 5.66 1.06 13.92", "Ti 1.91 0.98 13.87", "O 5.67 9.32 13.42", "O 9.45 9.33 13.42", "Ti 3.81 8.88 13.40", "Ti 7.55 8.94 13.40", "Ti 11.31 8.94 13.39", "O 0.00 4.19 13.39", "Ti 9.45 3.81 13.39", "O 1.90 9.36 13.38", "O 7.56 4.20 13.37", "Ti 5.67 3.83 13.35", "O 3.78 4.22 13.33", "Ti 1.93 3.95 13.20", "O 3.79 7.12 12.53", "O 7.58 7.11 12.43", "O 1.85 1.99 12.43", "O 11.26 7.12 12.43", "O 9.44 1.98 12.42", "O 5.67 1.98 12.41", "O 3.79 9.36 11.39", "O 7.55 9.35 11.36", "O 0.00 9.35 11.35", "O 9.45 4.22 11.34", "O 5.68 4.22 11.33", "O 1.87 4.22 11.32"]}, "run_times": ["r²SCAN+rVV10 relaxation of the starting surface in our DFT code, with other functionals' single points (144 atoms): 764 s on 16 vCPUs (AMD EPYC).", "r²SCAN+rVV10 relaxations of a gas in our DFT code, with other functionals' single points (2 atoms): 291 s on 8 vCPUs (AMD EPYC).", "relaxations with the treatment undone, on the learned potential PET-MAD-S (1.6): 48 s on 16 vCPUs (Intel Xeon).", "HSE06 single points in our DFT code, from r²SCAN+rVV10's states (144 atoms): 64 s on one H100.", "basin hopping on the learned potentials PET-MAD-XS and PET-MAD-S (1.6), 2 runs (146 atoms): 2,012 to 2,189 s each on 16 vCPUs (AMD EPYC).", "r²SCAN+rVV10 relaxations of a coverage's candidates in our DFT code, with other functionals' single points (146 atoms): 4,136 s on 16 vCPUs (AMD EPYC).", "relaxations with a learned potential, and not DFT (146 atoms): 2 s on one shared H100.", "a look for atoms to remove, on the learned potential PET-MAD-S (1.6): 1 s on 16 vCPUs (Intel Xeon).", "HSE06 single points in our DFT code, from r²SCAN+rVV10's states (146 atoms): 63 s on one H200."]}